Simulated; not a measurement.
{"material": "amorphous Si₆₇Al₂₆P₇ oxide", "family": "silicate glasses and oxynitrides", "design": {"base": "Si", "second": "P", "second_percent": 7, "third": "Al", "third_percent": 26, "fourth": null, "fourth_percent": 0, "nitrogen": 0}, "nominal_atomic_percent": {"Al": 8.95, "O": 65.58, "P": 2.41, "Si": 23.06}, "method": "One cell of this glass, which learned potentials quenched from the melt and DFT then relaxed. One cell's values scatter about the glass's. Springs kept the hot anions from pairing. So fast a quench leaves more disorder than a real glass has, and the composition may really crystallise or unmix. VASP then calculated the cells in r²SCAN+rVV10 at one k-point, without spin. A cell counts as relaxed if no force is over 0.15 eV/Å. A learned potential proposes how the ions follow a strain or a field, and directions in which it slides are pinned. That can leave one cell's modulus a fifth too high. The moduli are Voigt's averages, an upper bound. Neighbours are counted within 1.32 times the cation's usual distance to its three nearest anions, and their means are over the cations. The mean bond length averages each kind of bond's median. The formation energy is from the elements' crystals and molecules, whose runs had their own cutoff and k-meshes, with no correction. The electrons' responses are plain r²SCAN's. The spectrum is of independent electrons on a finer mesh, with the empty bands raised by HSE06's shift. Tauc's line is fitted where α is 30,000 to 200,000 per cm, and no gap is given where it ends well below the cells' lowest transitions. The index is at 633 nm, from ε∞ in a finite field, with that spectrum's dispersion.", "check_against_measurements": {"summary": "Against measurements on dense films and bulk glasses of oxides and oxynitrides, this method's mean error, and its root-mean-square error in a change, were: density 1% low and 5% (45 cases); Young's modulus 18% low and 21% (29 cases); index 1% high and 3% (34 cases); dielectric constant κ 3% low and 37% (76 cases); Tauc gap 13% low and 23% (31 cases, and 1 with no value). Over amorphous materials of all sorts, they were 1% high and 2% for 50 bond lengths, and 1% high and 13% for 53 coordination numbers. No formation energy or thermal conductivity was compared.", "properties": {"density": {"bar": "met", "least_change_taken_as_resolved": "12%"}, "Young's modulus": {"bar": "missed, with an error in a change of 21% (23% among films), against a bar of 11% and 64% for predicting no change", "least_change_taken_as_resolved": "26%"}, "refractive index": {"bar": "missed, with an error in a change of 4.1% among films, against a bar of 3.5% and 19% for predicting no change", "least_change_taken_as_resolved": "7%"}, "dielectric constant κ": {"bar": "missed, with an error in a change of 37% (45% among films), against a bar of 15% and 90% for predicting no change", "least_change_taken_as_resolved": "57%"}, "Tauc gap": {"bar": "missed, with an error in a change of 23%, against a bar of 9% and 39% for predicting no change", "least_change_taken_as_resolved": "26%"}, "mean bond length": {"bar": "missed, with an error in a change of 2.7% among films, against a bar of 2% and 22% for predicting no change", "least_change_taken_as_resolved": "4%"}, "mean coordination number": {"bar": "missed, with an error in a change of 13% (15% among films), against a bar of 10% and 69% for predicting no change", "least_change_taken_as_resolved": "17%"}}}, "atoms_in_the_cell": {"Al": 9, "O": 67, "P": 3, "Si": 23}, "density_g_per_cm3": 2.196, "youngs_modulus_gpa": 67.212, "mean_coordination": 4.029, "mean_bond_length_angstrom": 1.648, "formation_energy_ev_per_atom": -2.938, "bulk_modulus_gpa": 40.41, "shear_modulus_gpa": 27.483, "failures": [], "structure_from_the_learned_potential": {"cubic_cell_side_angstrom": 11.569, "positions_angstrom": {"Al": [[5.469, 8.314, 5.307], [2.389, 11.283, 4.756], [5.119, 1.186, 5.737], [0.311, 9.113, 8.705], [3.994, 5.071, 8.956], [0.376, 0.714, 9.466], [4.656, 1.053, 3.101], [11.217, 0.297, 0.826], [6.883, 9.014, 10.308]], "O": [[9.584, 5.513, 8.298], [3.718, 0.959, 4.632], [4.297, 3.415, 8.923], [3.536, 8.55, 1.791], [0.85, 0.198, 4.112], [6.918, 7.301, 10.886], [1.93, 6.456, 0.889], [1.266, 7.694, 8.877], [5.281, 8.873, 3.71], [2.545, 5.605, 10.018], [3.148, 5.985, 7.74], [8.368, 9.478, 11.084], [0.339, 1.439, 11.157], [6.087, 1.737, 4.254], [8.165, 9.412, 3.194], [5.022, 0.864, 9.291], [9.588, 11.511, 4.086], [7.879, 2.694, 2.559], [6.996, 8.946, 5.924], [5.164, 5.797, 10.023], [4.663, 11.063, 2.377], [7.848, 5.572, 6.217], [6.826, 2.736, 9.311], [1.476, 2.083, 9.195], [0.646, 5.181, 8.206], [10.397, 10.261, 2.073], [8.897, 7.788, 7.283], [8.062, 0.159, 1.884], [9.071, 1.543, 6.872], [7.134, 6.135, 8.682], [10.62, 8.564, 0.17], [8.143, 2.294, 0.056], [1.132, 10.919, 0.789], [4.267, 2.419, 2.171], [7.341, 4.802, 10.844], [5.558, 2.222, 7.013], [10.196, 1.484, 1.618], [0.862, 8.416, 2.097], [6.534, 4.46, 4.075], [5.63, 10.127, 10.598], [11.358, 8.947, 7.052], [10.973, 11.451, 6.229], [4.205, 8.842, 6.443], [8.342, 3.119, 5.093], [2.994, 2.176, 11.425], [5.139, 11.158, 6.497], [8.715, 10.507, 7.271], [9.931, 7.657, 2.514], [1.168, 3.988, 11.362], [3.277, 11.133, 10.807], [3.623, 4.537, 0.653], [2.853, 9.904, 3.884], [1.053, 10.55, 9.619], [7.875, 6.773, 3.91], [9.803, 8.407, 4.947], [7.004, 8.957, 8.596], [10.747, 2.093, 4.82], [10.916, 6.411, 6.275], [10.256, 9.128, 9.437], [5.591, 2.943, 0.034], [2.057, 8.757, 11.271], [10.502, 3.807, 6.629], [5.608, 6.586, 5.335], [10.264, 11.006, 11.139], [3.962, 10.178, 8.501], [10.485, 0.393, 8.691], [2.634, 10.849, 6.499]], "P": [[9.849, 9.584, 10.827], [3.976, 10.249, 6.951], [6.645, 6.012, 10.163]], "Si": [[8.319, 6.202, 7.595], [10.993, 0.494, 4.727], [4.122, 2.983, 0.704], [10.869, 5.174, 7.345], [9.788, 0.154, 7.295], [10.389, 7.938, 6.348], [8.609, 1.683, 1.514], [1.912, 10.354, 11.088], [6.993, 3.133, 10.864], [8.851, 8.018, 3.679], [7.784, 9.206, 7.254], [8.969, 10.756, 2.817], [4.548, 10.992, 9.827], [10.902, 8.706, 1.777], [1.549, 2.498, 10.767], [4.11, 9.622, 2.933], [7.191, 2.979, 3.988], [2.278, 5.161, 0.03], [9.661, 2.663, 5.863], [6.911, 5.838, 4.861], [1.814, 6.249, 8.601], [2.153, 8.049, 1.169], [5.397, 2.289, 8.603]]}}, "structure_relaxed_by_dft": {"cubic_cell_side_angstrom": 11.579, "positions_angstrom": {"Al": [[5.478, 8.322, 5.316], [2.391, 11.292, 4.77], [5.124, 1.192, 5.738], [0.313, 9.124, 8.711], [3.991, 5.077, 8.957], [0.379, 0.711, 9.475], [4.661, 1.054, 3.108], [11.225, 0.294, 0.821], [6.891, 9.021, 10.333]], "O": [[9.601, 5.522, 8.312], [3.721, 0.958, 4.64], [4.293, 3.419, 8.937], [3.533, 8.564, 1.799], [0.856, 0.193, 4.113], [6.906, 7.308, 10.901], [1.939, 6.464, 0.882], [1.258, 7.7, 8.887], [5.287, 8.874, 3.715], [2.545, 5.607, 10.024], [3.151, 5.996, 7.745], [8.387, 9.477, 11.088], [0.341, 1.436, 11.169], [6.088, 1.74, 4.256], [8.168, 9.425, 3.2], [5.026, 0.871, 9.297], [9.598, 11.526, 4.084], [7.882, 2.689, 2.561], [6.998, 8.948, 5.942], [5.167, 5.805, 10.008], [4.66, 11.074, 2.386], [7.85, 5.577, 6.234], [6.83, 2.748, 9.312], [1.479, 2.076, 9.202], [0.65, 5.183, 8.213], [10.4, 10.269, 2.069], [8.906, 7.797, 7.286], [8.065, 0.159, 1.88], [9.089, 1.539, 6.882], [7.161, 6.149, 8.706], [10.633, 8.576, 0.167], [8.147, 2.305, 0.053], [1.132, 10.933, 0.789], [4.274, 2.417, 2.173], [7.326, 4.813, 10.858], [5.556, 2.227, 7.015], [10.202, 1.48, 1.613], [0.857, 8.421, 2.091], [6.547, 4.464, 4.086], [5.646, 10.15, 10.611], [11.363, 8.963, 7.06], [10.985, 11.458, 6.229], [4.22, 8.862, 6.447], [8.35, 3.109, 5.097], [2.994, 2.173, 11.439], [5.143, 11.178, 6.5], [8.727, 10.512, 7.271], [9.93, 7.666, 2.514], [1.169, 3.99, 11.368], [3.281, 11.141, 10.81], [3.629, 4.537, 0.64], [2.864, 9.91, 3.906], [1.053, 10.559, 9.628], [7.878, 6.785, 3.928], [9.813, 8.417, 4.949], [7.027, 8.966, 8.622], [10.762, 2.093, 4.831], [10.918, 6.417, 6.283], [10.273, 9.139, 9.447], [5.593, 2.935, 0.025], [2.059, 8.767, 11.28], [10.502, 3.815, 6.636], [5.608, 6.593, 5.349], [10.278, 11.01, 11.15], [3.983, 10.191, 8.505], [10.502, 0.377, 8.699], [2.643, 10.857, 6.512]], "P": [[9.863, 9.593, 10.833], [3.988, 10.265, 6.959], [6.642, 6.024, 10.17]], "Si": [[8.334, 6.209, 7.609], [11.007, 0.494, 4.729], [4.127, 2.981, 0.702], [10.883, 5.179, 7.354], [9.801, 0.146, 7.302], [10.401, 7.948, 6.352], [8.612, 1.686, 1.507], [1.914, 10.366, 11.097], [6.995, 3.143, 10.868], [8.854, 8.028, 3.685], [7.792, 9.212, 7.271], [8.974, 10.769, 2.816], [4.558, 11.009, 9.836], [10.905, 8.71, 1.776], [1.551, 2.497, 10.776], [4.115, 9.628, 2.942], [7.199, 2.98, 3.993], [2.281, 5.165, 0.024], [9.671, 2.664, 5.871], [6.915, 5.845, 4.877], [1.816, 6.257, 8.606], [2.154, 8.058, 1.167], [5.398, 2.297, 8.609]]}}, "run_times": ["melt and quench on the learned potential PET-MAD-S 1.6 (with VASP's single points, to correct its pressure), 6 runs (96 to 104 atoms): 3,617 to 6,922 s each on 4 vCPUs (AMD EPYC, Intel Xeon).", "r²SCAN+rVV10 relaxation in VASP, 6 runs (96 to 104 atoms): 229 to 660 s each on 16 vCPUs (AMD EPYC, Intel Xeon).", "r²SCAN response to a field in VASP, 4 runs (96 to 104 atoms): 761 to 1,685 s each on 16 vCPUs (AMD EPYC, Intel Xeon).", "r²SCAN response to a field in VASP (again, by damped steps, as the Born charges had missed their sum rule), 3 runs (96 to 104 atoms): 2,138 to 2,896 s each on 16 vCPUs (AMD EPYC).", "r²SCAN+rVV10 force constants in VASP, 4 runs (96 to 104 atoms): 626 to 1,031 s each on 16 vCPUs (AMD EPYC).", "r²SCAN+rVV10 elastic constants in VASP, 6 runs (96 to 104 atoms): 769 to 1,516 s each on 16 vCPUs (AMD EPYC, Intel Xeon).", "HSE06 levels in VASP, 4 runs (96 to 104 atoms): 146 to 167 s each on 16 vCPUs (AMD EPYC).", "r²SCAN optical spectrum in VASP, 4 runs (96 to 104 atoms): 563 to 751 s each on 16 vCPUs (AMD EPYC)."]}